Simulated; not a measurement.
{"series": "Core levels of the products of the adsorption of CO2 on the metals, nitrides and oxides that meet in selective deposition", "what_changes": "the surface", "about": "These values are gathered from the members' own records, and the series may have further members that aren't given here. A pair of members is compared in the methods that have both. The methods disagree on it if two put it in opposite orders, each by more than any stated margin, and it's otherwise too close to tell if one is within that margin. Signs are counted likewise. A percentage is null where the mean size is within the margin. Agreement between methods doesn't show that they're right.", "quantities": [{"quantity": "O 1s binding energy from the Fermi level, in eV", "methods_and_checks": ["Plane-wave PAW DFT in VASP 6.6.1, as the difference of total energies with and without a core hole, corrected on a surface for the hole's periodic images. Each functional takes the same structure, which r²SCAN+rVV10 in our DFT code relaxed, mostly from a learned potential's proposal. Each element's binding energies are tied to one measured line, so the functionals' agreement on their size shows little, and it's their changes between members that test them. The runs have a frozen core, and on our test molecules r²SCAN's 2p shifts of Al, Si, P and S were on average 6 to 7% larger than all-electron PySCF's, by up to 0.6 eV, and some metals' were off by as large a share or more. A small shift whose initial- and final-state parts nearly cancel can be off by a larger one. A member with unlike atoms of an element gives the sort that its note names. Unless the quantity names an element, that atom can be of another element from one member to the next, as the one that binds comes first. Outside metals each face has its own zero, its vacuum level, so a change of binding energy between faces includes that of their potentials, and spectra wouldn't show it as it stands. Members can differ in their site and coverage, and their own records have the known errors."], "members": [{"member": "bare Mo(110)", "note": "1s of O, bonded to 3 Mo of the surface", "r²SCAN": 530.27, "RPBE": 530.34, "PBEsol": 530.54}, {"member": "bare W(110)", "note": "1s of O, bonded to 3 W of the surface; its sort is unchecked against measurements", "r²SCAN": 530.58, "RPBE": 530.64, "PBEsol": 530.84}], "agreement": {"margin": 0.1, "all methods": {"on_each_member's_sign": {"agree": 2, "disagree": 0}, "on_each_pair's_order": {"agree": 1, "disagree": 0}}, "RPBE against r²SCAN": {"on_each_member's_sign": {"agree": 2, "disagree": 0}, "on_each_pair's_order": {"agree": 1, "disagree": 0}, "mean_difference": 0.065, "mean_absolute_difference_as_percent_of_the_mean_size": 0.0, "mean_absolute_difference_in_changes_between_members_as_percent_of_their_mean_size": 3.2}, "PBEsol against r²SCAN": {"on_each_member's_sign": {"agree": 2, "disagree": 0}, "on_each_pair's_order": {"agree": 1, "disagree": 0}, "mean_difference": 0.265, "mean_absolute_difference_as_percent_of_the_mean_size": 0.0, "mean_absolute_difference_in_changes_between_members_as_percent_of_their_mean_size": 3.2}}}, {"quantity": "shift from free CO2's O bonded to C, in eV", "methods_and_checks": ["Plane-wave PAW DFT in VASP 6.6.1, as the difference of total energies with and without a core hole, corrected on a surface for the hole's periodic images. Each functional takes the same structure, which r²SCAN+rVV10 in our DFT code relaxed, mostly from a learned potential's proposal. Each element's binding energies are tied to one measured line, so the functionals' agreement on their size shows little, and it's their changes between members that test them. The runs have a frozen core, and on our test molecules r²SCAN's 2p shifts of Al, Si, P and S were on average 6 to 7% larger than all-electron PySCF's, by up to 0.6 eV, and some metals' were off by as large a share or more. A small shift whose initial- and final-state parts nearly cancel can be off by a larger one. A member with unlike atoms of an element gives the sort that its note names. Unless the quantity names an element, that atom can be of another element from one member to the next, as the one that binds comes first. Outside metals each face has its own zero, its vacuum level, so a change of binding energy between faces includes that of their potentials, and spectra wouldn't show it as it stands. Members can differ in their site and coverage, and their own records have the known errors."], "members": [{"member": "bare Mo(110)", "note": "1s of O, bonded to 3 Mo of the surface; counted from free CO2's O bonded to C", "r²SCAN": -6.54, "RPBE": -6.47, "PBEsol": -6.14}, {"member": "bare W(110)", "note": "1s of O, bonded to 3 W of the surface; counted from free CO2's O bonded to C; its sort is unchecked against measurements", "r²SCAN": -5.95, "RPBE": -5.93, "PBEsol": -5.67}, {"member": "Si(100)-(2×1), with one H on each dimer atom", "note": "1s of O in CO2, bonded to C, and to Si of the surface; counted from free CO2's O bonded to C", "r²SCAN": -4.66, "HSE06": -4.71, "PBEsol": -4.6}, {"member": "hydroxylated monoclinic HfO₂(-111), with 2.3 terminal OH and 2.3 bridging OH per nm²", "note": "1s of O in CO2, bonded to C, and to Hf of the surface; counted from free CO2's O bonded to C; its sort is unchecked against measurements", "r²SCAN": -4.08, "HSE06": -4.08, "PBEsol": -4.07}, {"member": "amorphous SiO₂ with 4.1 OH per nm²", "note": "1s of O in CO2, bonded to C, and to Si of the surface; counted from free CO2's O bonded to C; its sort is unchecked against measurements", "r²SCAN": -1.91, "HSE06": -1.87, "PBEsol": -1.95}, {"member": "amorphous SiO₂ with 4.1 Si–CH₃ per nm²", "note": "1s of O in CO2, bonded to C, and to Si of the surface; counted from free CO2's O bonded to C; its sort is unchecked against measurements", "r²SCAN": -3.52, "HSE06": -3.51, "PBEsol": -3.53}, {"member": "α-cristobalite SiO₂(101) with 2.4 OSiMe₃ and 2.4 OH per nm²", "note": "1s of O in CO2, bonded to C, and to Si of the surface; counted from free CO2's O bonded to C; its sort is unchecked against measurements", "r²SCAN": -3.41, "HSE06": -3.41, "PBEsol": -3.38}], "agreement": {"margin": 0.1, "all methods": {"on_each_member's_sign": {"agree": 7, "disagree": 0}, "on_each_pair's_order": {"agree": 20, "disagree": 0, "too_close_to_tell": 1}}, "PBEsol against r²SCAN": {"on_each_member's_sign": {"agree": 7, "disagree": 0}, "on_each_pair's_order": {"agree": 21, "disagree": 0}, "mean_difference": 0.104, "mean_absolute_difference_as_percent_of_the_mean_size": 2.8, "mean_absolute_difference_in_changes_between_members_as_percent_of_their_mean_size": 9.7}, "HSE06 against r²SCAN": {"on_each_member's_sign": {"agree": 5, "disagree": 0}, "on_each_pair's_order": {"agree": 9, "disagree": 0, "too_close_to_tell": 1}, "mean_difference": 0.0, "mean_absolute_difference_as_percent_of_the_mean_size": 0.6, "mean_absolute_difference_in_changes_between_members_as_percent_of_their_mean_size": 3.1}, "RPBE against r²SCAN": {"on_each_member's_sign": {"agree": 2, "disagree": 0}, "on_each_pair's_order": {"agree": 1, "disagree": 0}, "mean_difference": 0.045, "mean_absolute_difference_as_percent_of_the_mean_size": 0.7, "mean_absolute_difference_in_changes_between_members_as_percent_of_their_mean_size": 8.5}}}, {"quantity": "C 1s binding energy from the Fermi level, in eV", "methods_and_checks": ["Plane-wave PAW DFT in VASP 6.6.1, as the difference of total energies with and without a core hole, corrected on a surface for the hole's periodic images. Each functional takes the same structure, which r²SCAN+rVV10 in our DFT code relaxed, mostly from a learned potential's proposal. Each element's binding energies are tied to one measured line, so the functionals' agreement on their size shows little, and it's their changes between members that test them. The runs have a frozen core, and on our test molecules r²SCAN's 2p shifts of Al, Si, P and S were on average 6 to 7% larger than all-electron PySCF's, by up to 0.6 eV, and some metals' were off by as large a share or more. A small shift whose initial- and final-state parts nearly cancel can be off by a larger one. A member with unlike atoms of an element gives the sort that its note names. Unless the quantity names an element, that atom can be of another element from one member to the next, as the one that binds comes first. Outside metals each face has its own zero, its vacuum level, so a change of binding energy between faces includes that of their potentials, and spectra wouldn't show it as it stands. Members can differ in their site and coverage, and their own records have the known errors."], "members": [{"member": "bare Mo(110)", "note": "1s of C in CO, bonded to O, and to 3 Mo of the surface", "r²SCAN": 284.71, "RPBE": 284.71, "PBEsol": 284.92}, {"member": "bare W(110)", "note": "1s of C in CO, bonded to O, and to 4 W of the surface; its sort is unchecked against measurements", "r²SCAN": 284.7, "RPBE": 284.7, "PBEsol": 284.92}], "agreement": {"margin": 0.1, "all methods": {"on_each_member's_sign": {"agree": 2, "disagree": 0}, "on_each_pair's_order": {"agree": 0, "disagree": 0, "too_close_to_tell": 1}}, "RPBE against r²SCAN": {"on_each_member's_sign": {"agree": 2, "disagree": 0}, "on_each_pair's_order": {"agree": 0, "disagree": 0, "too_close_to_tell": 1}, "mean_difference": 0.0, "mean_absolute_difference_as_percent_of_the_mean_size": 0.0, "mean_absolute_difference_in_changes_between_members_as_percent_of_their_mean_size": null}, "PBEsol against r²SCAN": {"on_each_member's_sign": {"agree": 2, "disagree": 0}, "on_each_pair's_order": {"agree": 0, "disagree": 0, "too_close_to_tell": 1}, "mean_difference": 0.215, "mean_absolute_difference_as_percent_of_the_mean_size": 0.1, "mean_absolute_difference_in_changes_between_members_as_percent_of_their_mean_size": null}}}, {"quantity": "shift from free CO2's C bonded to 2 O, in eV", "methods_and_checks": ["Plane-wave PAW DFT in VASP 6.6.1, as the difference of total energies with and without a core hole, corrected on a surface for the hole's periodic images. Each functional takes the same structure, which r²SCAN+rVV10 in our DFT code relaxed, mostly from a learned potential's proposal. Each element's binding energies are tied to one measured line, so the functionals' agreement on their size shows little, and it's their changes between members that test them. The runs have a frozen core, and on our test molecules r²SCAN's 2p shifts of Al, Si, P and S were on average 6 to 7% larger than all-electron PySCF's, by up to 0.6 eV, and some metals' were off by as large a share or more. A small shift whose initial- and final-state parts nearly cancel can be off by a larger one. A member with unlike atoms of an element gives the sort that its note names. Unless the quantity names an element, that atom can be of another element from one member to the next, as the one that binds comes first. Outside metals each face has its own zero, its vacuum level, so a change of binding energy between faces includes that of their potentials, and spectra wouldn't show it as it stands. Members can differ in their site and coverage, and their own records have the known errors."], "members": [{"member": "bare Mo(110)", "note": "1s of C in CO, bonded to O, and to 3 Mo of the surface; counted from free CO2's C bonded to 2 O", "r²SCAN": -8.28, "RPBE": -8.01, "PBEsol": -7.71}, {"member": "bare W(110)", "note": "1s of C in CO, bonded to O, and to 4 W of the surface; counted from free CO2's C bonded to 2 O; its sort is unchecked against measurements", "r²SCAN": -8.01, "RPBE": -7.78, "PBEsol": -7.55}, {"member": "Si(100)-(2×1), with one H on each dimer atom", "note": "1s of C in CO2, bonded to 2 O, and to Si of the surface; counted from free CO2's C bonded to 2 O; its own record has a doubt. Its energy was slow to settle, probably as electrons drifted into a level that the hole pulls down, so every functional's value may include some or all of that transfer.", "r²SCAN": -5.52, "HSE06": -5.57, "PBEsol": -5.35}, {"member": "hydroxylated monoclinic HfO₂(-111), with 2.3 terminal OH and 2.3 bridging OH per nm²", "note": "1s of C in CO2, bonded to 2 O, and to O of the surface; counted from free CO2's C bonded to 2 O; its own record has a doubt; its sort is unchecked against measurements. Its energy was slow to settle, probably as electrons drifted into a level that the hole pulls down, so every functional's value may include some or all of that transfer.", "r²SCAN": -2.28, "HSE06": -2.24, "PBEsol": -2.3}, {"member": "amorphous SiO₂ with 4.1 OH per nm²", "note": "1s of C in CO2, bonded to 2 O, and to O of the surface; counted from free CO2's C bonded to 2 O; its own record has a doubt; its sort is unchecked against measurements. Its energy was slow to settle, probably as electrons drifted into a level that the hole pulls down, so every functional's value may include some or all of that transfer.", "PBEsol": -0.95}, {"member": "amorphous SiO₂ with 4.1 Si–CH₃ per nm²", "note": "1s of C in CO2, bonded to 2 O, and to C of the surface; counted from free CO2's C bonded to 2 O; its sort is unchecked against measurements", "r²SCAN": -3.61, "HSE06": -3.66, "PBEsol": -3.55}, {"member": "α-cristobalite SiO₂(101) with 2.4 OSiMe₃ and 2.4 OH per nm²", "note": "1s of C in CO2, bonded to 2 O, and to C of the surface; counted from free CO2's C bonded to 2 O; its own record has a doubt; its sort is unchecked against measurements. Its energy was slow to settle, probably as electrons drifted into a level that the hole pulls down, so every functional's value may include some or all of that transfer.", "r²SCAN": -3.53, "HSE06": -3.57, "PBEsol": -3.45}]}, {"quantity": "shift from the substrate's own line, of a surface atom that the species has changed, in eV", "methods_and_checks": ["Plane-wave PAW DFT in VASP 6.6.1, as the difference of total energies with and without a core hole, corrected on a surface for the hole's periodic images. Each functional takes the same structure, which r²SCAN+rVV10 in our DFT code relaxed, mostly from a learned potential's proposal. Each element's binding energies are tied to one measured line, so the functionals' agreement on their size shows little, and it's their changes between members that test them. The runs have a frozen core, and on our test molecules r²SCAN's 2p shifts of Al, Si, P and S were on average 6 to 7% larger than all-electron PySCF's, by up to 0.6 eV, and some metals' were off by as large a share or more. A small shift whose initial- and final-state parts nearly cancel can be off by a larger one. A member with unlike atoms of an element gives the sort that its note names. Unless the quantity names an element, that atom can be of another element from one member to the next, as the one that binds comes first. Outside metals each face has its own zero, its vacuum level, so a change of binding energy between faces includes that of their potentials, and spectra wouldn't show it as it stands. Members can differ in their site and coverage, and their own records have the known errors."], "members": [{"member": "bare Mo(110)", "note": "3d5/2 of surface Mo bonded to 10 Mo, and to C of the species", "r²SCAN": -0.13, "RPBE": -0.16, "PBEsol": -0.17}, {"member": "bare W(110)", "note": "4f7/2 of surface W bonded to 10 W, and to C of the species; its sort is unchecked against measurements", "r²SCAN": -0.16, "RPBE": -0.16, "PBEsol": -0.16}, {"member": "Si(100)-(2×1), with one H on each dimer atom", "note": "2p3/2 of surface Si bonded to H and 2 Si, and to O of the species", "r²SCAN": 1.28, "HSE06": 1.26, "PBEsol": 1.12}, {"member": "hydroxylated monoclinic HfO₂(-111), with 2.3 terminal OH and 2.3 bridging OH per nm²", "note": "4f7/2 of surface Hf bonded to 6 O, and to O of the species; its sort is unchecked against measurements", "r²SCAN": 0.12, "HSE06": 0.13, "PBEsol": 0.11}, {"member": "amorphous SiO₂ with 4.1 OH per nm²", "note": "1s of surface O bonded to Si, and to C of the species; its sort is unchecked against measurements", "r²SCAN": 1.29, "HSE06": 1.32, "PBEsol": 1.25}, {"member": "amorphous SiO₂ with 4.1 Si–CH₃ per nm²", "note": "2p3/2 of surface Si bonded to 3 O, and to O of the species; its sort is unchecked against measurements", "r²SCAN": -0.19, "HSE06": -0.16, "PBEsol": -0.17}, {"member": "α-cristobalite SiO₂(101) with 2.4 OSiMe₃ and 2.4 OH per nm²", "note": "2p3/2 of surface Si bonded to O and 2 C, and to O of the species; its sort is unchecked against measurements", "r²SCAN": -0.76, "HSE06": -0.74, "PBEsol": -0.61}], "agreement": {"margin": 0.1, "all methods": {"on_each_member's_sign": {"agree": 7, "disagree": 0}, "on_each_pair's_order": {"agree": 17, "disagree": 0, "too_close_to_tell": 4}}, "PBEsol against r²SCAN": {"on_each_member's_sign": {"agree": 7, "disagree": 0}, "on_each_pair's_order": {"agree": 17, "disagree": 0, "too_close_to_tell": 4}, "mean_difference": -0.0114, "mean_absolute_difference_as_percent_of_the_mean_size": 10.7, "mean_absolute_difference_in_changes_between_members_as_percent_of_their_mean_size": 11.6}, "HSE06 against r²SCAN": {"on_each_member's_sign": {"agree": 5, "disagree": 0}, "on_each_pair's_order": {"agree": 9, "disagree": 0, "too_close_to_tell": 1}, "mean_difference": 0.014, "mean_absolute_difference_as_percent_of_the_mean_size": 3.0, "mean_absolute_difference_in_changes_between_members_as_percent_of_their_mean_size": 2.2}, "RPBE against r²SCAN": {"on_each_member's_sign": {"agree": 2, "disagree": 0}, "on_each_pair's_order": {"agree": 0, "disagree": 0, "too_close_to_tell": 1}, "mean_difference": -0.015, "mean_absolute_difference_as_percent_of_the_mean_size": 10.3, "mean_absolute_difference_in_changes_between_members_as_percent_of_their_mean_size": null}}}, {"quantity": "O 1s binding energy from the clean face's vacuum level, in eV", "methods_and_checks": ["Plane-wave PAW DFT in VASP 6.6.1, as the difference of total energies with and without a core hole, corrected on a surface for the hole's periodic images. Each functional takes the same structure, which r²SCAN+rVV10 in our DFT code relaxed, mostly from a learned potential's proposal. Each element's binding energies are tied to one measured line, so the functionals' agreement on their size shows little, and it's their changes between members that test them. The runs have a frozen core, and on our test molecules r²SCAN's 2p shifts of Al, Si, P and S were on average 6 to 7% larger than all-electron PySCF's, by up to 0.6 eV, and some metals' were off by as large a share or more. A small shift whose initial- and final-state parts nearly cancel can be off by a larger one. A member with unlike atoms of an element gives the sort that its note names. Unless the quantity names an element, that atom can be of another element from one member to the next, as the one that binds comes first. Outside metals each face has its own zero, its vacuum level, so a change of binding energy between faces includes that of their potentials, and spectra wouldn't show it as it stands. Members can differ in their site and coverage, and their own records have the known errors."], "members": [{"member": "Si(100)-(2×1), with one H on each dimer atom", "note": "1s of O in CO2, bonded to C, and to Si of the surface", "r²SCAN": 536.79, "HSE06": 536.71, "PBEsol": 536.83}, {"member": "hydroxylated monoclinic HfO₂(-111), with 2.3 terminal OH and 2.3 bridging OH per nm²", "note": "1s of O in CO2, bonded to C, and to Hf of the surface; its sort is unchecked against measurements", "r²SCAN": 537.36, "HSE06": 537.35, "PBEsol": 537.35}, {"member": "amorphous SiO₂ with 4.1 OH per nm²", "note": "1s of O in CO2, bonded to C, and to Si of the surface; its sort is unchecked against measurements", "r²SCAN": 539.53, "HSE06": 539.55, "PBEsol": 539.47}, {"member": "amorphous SiO₂ with 4.1 Si–CH₃ per nm²", "note": "1s of O in CO2, bonded to C, and to Si of the surface; its sort is unchecked against measurements", "r²SCAN": 537.92, "HSE06": 537.91, "PBEsol": 537.89}, {"member": "α-cristobalite SiO₂(101) with 2.4 OSiMe₃ and 2.4 OH per nm²", "note": "1s of O in CO2, bonded to C, and to Si of the surface; its sort is unchecked against measurements", "r²SCAN": 538.03, "HSE06": 538.02, "PBEsol": 538.04}], "agreement": {"margin": 0.1, "all methods": {"on_each_member's_sign": {"agree": 5, "disagree": 0}, "on_each_pair's_order": {"agree": 10, "disagree": 0}}, "HSE06 against r²SCAN": {"on_each_member's_sign": {"agree": 5, "disagree": 0}, "on_each_pair's_order": {"agree": 10, "disagree": 0}, "mean_difference": -0.018, "mean_absolute_difference_as_percent_of_the_mean_size": 0.0, "mean_absolute_difference_in_changes_between_members_as_percent_of_their_mean_size": 3.3}, "PBEsol against r²SCAN": {"on_each_member's_sign": {"agree": 5, "disagree": 0}, "on_each_pair's_order": {"agree": 10, "disagree": 0}, "mean_difference": -0.01, "mean_absolute_difference_as_percent_of_the_mean_size": 0.0, "mean_absolute_difference_in_changes_between_members_as_percent_of_their_mean_size": 3.9}}}, {"quantity": "C 1s binding energy from the clean face's vacuum level, in eV", "methods_and_checks": ["Plane-wave PAW DFT in VASP 6.6.1, as the difference of total energies with and without a core hole, corrected on a surface for the hole's periodic images. Each functional takes the same structure, which r²SCAN+rVV10 in our DFT code relaxed, mostly from a learned potential's proposal. Each element's binding energies are tied to one measured line, so the functionals' agreement on their size shows little, and it's their changes between members that test them. The runs have a frozen core, and on our test molecules r²SCAN's 2p shifts of Al, Si, P and S were on average 6 to 7% larger than all-electron PySCF's, by up to 0.6 eV, and some metals' were off by as large a share or more. A small shift whose initial- and final-state parts nearly cancel can be off by a larger one. A member with unlike atoms of an element gives the sort that its note names. Unless the quantity names an element, that atom can be of another element from one member to the next, as the one that binds comes first. Outside metals each face has its own zero, its vacuum level, so a change of binding energy between faces includes that of their potentials, and spectra wouldn't show it as it stands. Members can differ in their site and coverage, and their own records have the known errors."], "members": [{"member": "Si(100)-(2×1), with one H on each dimer atom", "note": "1s of C in CO2, bonded to 2 O, and to Si of the surface; its own record has a doubt. Its energy was slow to settle, probably as electrons drifted into a level that the hole pulls down, so every functional's value may include some or all of that transfer.", "r²SCAN": 292.11, "HSE06": 292.34, "PBEsol": 292.03}, {"member": "hydroxylated monoclinic HfO₂(-111), with 2.3 terminal OH and 2.3 bridging OH per nm²", "note": "1s of C in CO2, bonded to 2 O, and to O of the surface; its own record has a doubt; its sort is unchecked against measurements. Its energy was slow to settle, probably as electrons drifted into a level that the hole pulls down, so every functional's value may include some or all of that transfer.", "r²SCAN": 295.34, "HSE06": 295.67, "PBEsol": 295.07}, {"member": "amorphous SiO₂ with 4.1 OH per nm²", "note": "1s of C in CO2, bonded to 2 O, and to O of the surface; its own record has a doubt; its sort is unchecked against measurements. Its energy was slow to settle, probably as electrons drifted into a level that the hole pulls down, so every functional's value may include some or all of that transfer.", "HSE06": 297.01, "PBEsol": 296.43}, {"member": "amorphous SiO₂ with 4.1 Si–CH₃ per nm²", "note": "1s of C in CO2, bonded to 2 O, and to C of the surface; its sort is unchecked against measurements", "r²SCAN": 294.01, "HSE06": 294.25, "PBEsol": 293.83}, {"member": "α-cristobalite SiO₂(101) with 2.4 OSiMe₃ and 2.4 OH per nm²", "note": "1s of C in CO2, bonded to 2 O, and to C of the surface; its own record has a doubt; its sort is unchecked against measurements. Its energy was slow to settle, probably as electrons drifted into a level that the hole pulls down, so every functional's value may include some or all of that transfer.", "r²SCAN": 294.1, "HSE06": 294.34, "PBEsol": 293.93}]}]}